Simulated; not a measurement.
{"formula": "Ir3Zn2Ga2", "space_group": "R-3m", "property": "optical response and colour of a metal", "method": {"name": "r²SCAN", "program": "dft", "known_error": "In our tests on 21 metals, its reflectance near 633 nm missed the measured one by 4 percentage points in the median, but by 19 to 28 in copper, TiN and AuAl₂, and in an earlier test by 38 in VN."}, "notes": ["The spectrum is that of independent particles, without local fields or spin–orbit coupling. The free electrons' damping isn't calculated, but taken as 0.1 eV. The transitions between bands are smeared by 0.1 eV, and their lifetimes, which would smooth peaks and dips, are left out.", "A reflectance is a flat surface's at normal incidence, and the colour is that of its mirror reflection in daylight. They and ε are means over polarisations. The film is free-standing and has that mean ε, and the sunlight is AM1.5G. The sphere is far smaller than the wavelength, and a value for a range is a mean over photon energy.", "The lowest plasmon is taken as the first energy at which ε₁ rises through zero with an ε₂ under 2, or under 5 if that zero is sharp. The strongest peak of energy loss can lie far higher. Over 8 eV ε₁ often grazes zero, so the plasmon can be many eV wide, and another zero could have counted. Its energy hasn't been tested against measurement."], "structure": {"cell": {"a": 4.248, "c": 20.109}, "sites": [["Ir", "3a", 0, 0, 0], ["Ir", "6c", 0, 0, 0.2567], ["Zn", "6c", 0, 0, 0.1315], ["Ga", "6c", 0, 0, 0.3881]], "relaxed_in": "r²SCAN", "starting_structure": "a calculated one from the Alexandria database"}, "values": {"unscreened_plasma_energy_of_free_electrons_eV": 5.13, "least_unscreened_plasma_energy_over_polarisations_eV": 4.52, "polarisation_of_plasmon_and_onset": "across c", "lowest_plasmon_eV": 19.2, "interband_onset_eV": null, "reflectance_percent": {"450 nm": 54, "550 nm": 64, "633 nm": 63, "650 nm": 64}, "permittivity_at_633_nm": {"ε1": -8.7, "ε2": 19}, "interband_ε2": {"0.5 eV": 65, "0.75 eV": 52, "1 eV": 47, "1.25 eV": 36, "1.5 eV": 27, "2 eV": 19, "3 eV": 7.1, "5 eV": 7.4}, "plasmonic_quality_−ε1/ε2_at_633_nm": 0.45, "colour_CIELAB": {"L*": 84, "a*": -2, "b*": 9, "C*": 9}, "sunlight_absorbed_by_an_opaque_piece_percent": 34, "daylight_through_a_10_nm_film_percent": 27, "width_of_hyperbolic_range_eV": 0.0, "absorption_of_a_small_sphere_in_water_um2_per_um3": {"400 to 700 nm": 23, "700 to 1350 nm": 4.2}, "mean_interband_ε2_from_800_to_2500_nm": 44}, "ground_state": {"method": "r²SCAN", "program": "dft", "energy_above_hull_meV_per_atom": 109, "magnetic_order": "none"}, "notes_on_the_results": {"notes": ["The free electrons' plasma energy is 5.13 eV (5.4 across c and 4.5 along c). The plasmon is given for light polarised across c, where the crystal conducts best. That polarisation's ε₁ first rises through zero at 3.25 eV, but with an ε₂ of 5.8 that is too damped to count as a plasmon. The lowest zero that is sharp, or has little loss, is the plasmon at 19.20 eV.", "Up to 8 eV, the mean ε₂ of the transitions between bands has a local peak of 8.1 at 4.7 eV. For light polarised across c, the ε₂ of the transitions between bands is already over 1 at 0.3 eV, the lowest energy that is looked at, so no onset is given. A clear window, in which it stays under 1 just above the plasmon, is looked for only where the plasmon lies under 5 eV.", "Between 0.5 and 5 eV, a small sphere of it in water absorbs with its most prominent peak at 3.20 eV, where its cross-section for each volume is 49 μm² per μm³ and ε is −2.9 + 6.3i for the polarisation that absorbs most. The sphere's plasmon needs ε₁ near −3.5 and a small ε₂.", "From 3.26 eV to 3.77 eV, ε₁ is negative for one polarisation and positive for another. But to count as hyperbolic it has to be larger in size than ε₂ in both, and no such range is 0.05 eV wide. Within that stretch it comes nearest at 3.35 eV, where ε is 1.3 + 5.8i across c and −1.4 + 5.7i along c."]}, "run_times": {"this_property": ["r²SCAN single point with independent-particle optics (7 atoms, 700 k-points, 175-point k-mesh for the optics, 100 bands, k·p interpolation between the k-points): 87 s on 4 vCPUs (Intel Xeon)."]}}